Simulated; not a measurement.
{"formula": "Ba2Ag3Sn5", "space_group": "P-4m2", "property": "Mössbauer parameters", "of": {"nucleus": "119Sn"}, "method": {"name": "r²SCAN", "program": "dft", "known_error": "In our tests its isomer shifts missed 27 measured ones by 0.12 mm/s on average, and its splittings were typically a quarter off, and too large for tin(II)."}, "notes": ["The parameters are for atoms at rest. Velocities are for the γ ray of 23.87 keV. The splitting has the sign of eQVzz, for the excited level's tabulated quadrupole moment Q of −132 mb (Stone, IAEA, INDC(NDS)-0833, 2021). A site's number counts its element's sites in the structure's order.", "The isomer shift is against CaSnO₃ or SnO₂, from the density at the nucleus by a straight line that is fitted to the measured shifts of 27 sites. How well it ranks similar crystals hasn't been tested.", "Spin–orbit coupling is left out, which can move the gradients at and beside Sn. In our tests it moved some heavy elements' by next to nothing, and Bi's in Bi₂Se₃ by over half."], "structure": {"cell": {"a": 5.12, "c": 11.011}, "sites": [["Ba", "2g", 0, 0.5, 0.2328], ["Ag", "1a", 0, 0, 0], ["Ag", "2g", 0, 0.5, 0.8948], ["Sn", "1b", 0.5, 0.5, 0], ["Sn", "1c", 0.5, 0.5, 0.5], ["Sn", "1d", 0, 0, 0.5], ["Sn", "2g", 0, 0.5, 0.6434]], "relaxed_in": "r²SCAN", "starting_structure": "a calculated one from the Alexandria database"}, "values": {"sites": {"Sn1": {"isomer_shift_mm_per_s": 1.97, "quadrupole_splitting_mm_per_s": 0.89, "Vzz_1e21_V_per_m2": -10.8, "asymmetry": 0, "Vzz_axis": "along c"}, "Sn2": {"isomer_shift_mm_per_s": 2.54, "quadrupole_splitting_mm_per_s": 1.02, "Vzz_1e21_V_per_m2": -12.3, "asymmetry": 0, "Vzz_axis": "along c"}, "Sn3": {"isomer_shift_mm_per_s": 2.57, "quadrupole_splitting_mm_per_s": 0.86, "Vzz_1e21_V_per_m2": -10.4, "asymmetry": 0, "Vzz_axis": "along c"}, "Sn4": {"isomer_shift_mm_per_s": 2.27, "quadrupole_splitting_mm_per_s": 0.56, "Vzz_1e21_V_per_m2": -6.7, "asymmetry": 0.09, "Vzz_axis": "along c (towards a neighbouring Ag)"}}, "mean_isomer_shift_mm_per_s": 2.32}, "ground_state": {"method": "r²SCAN", "program": "dft", "energy_above_hull_meV_per_atom": 87, "magnetic_order": "none"}, "notes_on_the_results": {"notes": ["By Löwdin's projections, Sn1's valence shell holds 1.50 s and 3.26 p electrons, of which the p orbital along the axis of Vzz holds 1.13 electrons, and the two across it 1.06 each on average; Sn2's valence shell holds 1.53 s and 2.51 p electrons, of which the p orbital along the axis of Vzz holds 0.96 electrons, and the two across it 0.78 each on average; Sn3's valence shell holds 1.54 s and 2.47 p electrons, of which the p orbital along the axis of Vzz holds 0.93 electrons, and the two across it 0.77 each on average. These counts move charge from anions to cations, so they compare only between sites with like neighbours, and to about 0.03 electron. In our tests an imbalance of under 0.2 electron followed the gradient poorly. In a few test crystals an s electron was worth about +3.6 mm/s of shift, and a p electron −0.4.", "The remaining notes are on the crystal's structure and ground state.", "Another structure of this formula, one from Alexandria in space group Ibam, lies 86 meV per atom below the crystal."]}, "run_times": {"this_property": ["r²SCAN single point with electric field gradients, 2 runs (10 atoms): 9 s (648 k-points) and 44 s (1,440 k-points) on 16 vCPUs.", "r²SCAN single point (10 atoms, 294 k-points): 96 s on 4 vCPUs (Intel Xeon).", "Together these used 21 vCPU-minutes."]}}